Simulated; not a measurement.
{"formula": "IrBrF2", "space_group": "C2/m", "property": "electric field gradients and quadrupole couplings", "method": {"name": "r²SCAN+rVV10", "program": "dft", "known_error": "These runs use's own PAW data, which differ from the ground state's."}, "notes": ["The gradients are for atoms at rest. Vzz is the tensor's principal value of largest size. A coupling is the size of eQVzz/h, for the isotope's tabulated quadrupole moment Q (Stone, IAEA, INDC(NDS)-0833, 2021).", "Spin–orbit coupling is left out, which can move the gradients at and beside Ir. In our tests it moved some heavy elements' by next to nothing, and Bi's in Bi₂Se₃ by over half.", "The remaining notes are on the crystal's structure and ground state.", "In our tests on compounds of Rh, Ir, Pd, Pt or Au with oxygen or a halogen, the gap in r²SCAN+rVV10 was typically 30 to 50% narrower than HSE06's, which may itself be too wide."], "structure": {"cell": {"a": 5.404, "b": 10.463, "c": 4.961, "beta": 99.02}, "sites": [["Ir", "4g", 0, 0.1712, 0], ["Br", "4i", 0.2249, 0, 0.2615], ["F", "8j", 0.2112, 0.315, 0.2147]], "relaxed_in": "r²SCAN+rVV10", "starting_structure": "a calculated one, made by putting other elements into a structure from the Materials Project or the Crystallography Open Database and relaxing it with the learned potential PET-OMat"}, "values": {"sites": {"Ir": {"Vzz_1e21_V_per_m2": 2.53, "asymmetry": 0.58, "Vzz_axis": "at 25° to its shortest bond (to F)", "isotope": "191Ir", "quadrupole_coupling_size_MHz": 49.9, "highest_NQR_line_MHz": 26.3}, "Br": {"Vzz_1e21_V_per_m2": -54.0, "asymmetry": 0.33, "isotope": "79Br", "quadrupole_coupling_size_MHz": 403, "highest_NQR_line_MHz": 205}, "F": {"Vzz_1e21_V_per_m2": -15.3, "asymmetry": 0.72}}}, "ground_state": {"method": "r²SCAN+rVV10", "program": "dft", "energy_above_hull_meV_per_atom": 57, "magnetic_order": "none"}, "notes_on_the_results": {"notes": ["By Löwdin's projections in the DFT code, Ir's d orbitals hold 7.40 electrons, and dxy + dx²−y² − (dxz + dyz)/2 − dz² is +0.19, with z along the axis of Vzz. These counts move charge from anions to cations, so they compare only between sites with like neighbours, and to about 0.03 electron. A positive imbalance makes Vzz more positive, but uneven p orbitals, which aren't counted, often outweigh it.", "The gradient at Ir is less sure than the known error says."]}, "run_times": {"this_property": ["r²SCAN+rVV10 single point with electric field gradients (8 atoms, 288 k-points): 14 s on 4 vCPUs (Intel Xeon).", "r²SCAN+rVV10 single point (8 atoms, 288 k-points): 26 s on 4 vCPUs (Intel Xeon).", "Together these used 2.7 vCPU-minutes."]}}